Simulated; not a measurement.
{"formula": "Ba3CaSn2O6", "space_group": "P-3m1", "property": "Seebeck coefficient against doping and temperature", "of": {"carriers": "electrons"}, "method": {"name": "Boltzmann equation at a constant relaxation time, on r²SCAN's bands with spin–orbit coupling", "program": "The DFT code and BoltzTraP2 26.3.1", "known_error": "In our only tests with gaps over 1 eV in r²SCAN, on three oxides and TiCoSb, whose gaps reach 2.2 eV, it fell short of all 14 measured coefficients, typically by a third."}, "notes": ["BoltzTraP2 interpolated the bands from 85 k-points that symmetry leaves distinct, and misses further points near the edges by about 1 meV.", "Each mass is that of one parabolic band with as many electrons and the same conductivity or Seebeck coefficient.", "The values without an axis are for grains of all orientations side by side.", "While one sign of carrier conducts, the coefficient depends on how the relaxation time changes with energy, and not on its length. The second set of values has scattering in proportion to the density of states, which in doped crystals missed measurements by more, nearly always falling short, and sometimes had the wrong sign.", "Doping only moves the Fermi level in the static crystal's bands, which is crude at 10²¹ per cm³. Phonon drag and polarons are left out, and whether the crystal can be so doped or so heated isn't calculated.", "The remaining notes are on the crystal's structure and ground state.", "The gap in r²SCAN is typically 20 to 30% too narrow, by our tests."], "structure": {"cell": {"a": 6.116, "c": 7.067}, "sites": [["Ba", "1a", 0, 0, 0], ["Ba", "2d", "1/3", "2/3", 0.3766], ["Ca", "1b", 0, 0, 0.5], ["Sn", "2d", "1/3", "2/3", 0.8531], ["O", "6i", 0.1731, 0.8269, 0.6963]], "relaxed_in": "r²SCAN", "starting_structure": "a calculated one from the Alexandria database"}, "values": {"net_doping_per_cm3": [1e+18, 1e+19, 1e+20, 1e+21], "seebeck_coefficient_microvolt_per_K": {"300 K": [-505, -310, -144, -67], "600 K": [-637, -440, -255, -122], "900 K": [-716, -518, -325, -158]}, "seebeck_coefficient_with_scattering_by_density_of_states_microvolt_per_K": {"300 K": [-436, -242, -71, -9], "600 K": [-535, -338, -151, -37], "900 K": [-609, -411, -220, -82]}, "seebeck_coefficient_by_axis_microvolt_per_K": {"a": {"300 K": [-506, -311, -145, -71], "600 K": [-641, -444, -260, -128], "900 K": [-722, -524, -332, -165]}, "c": {"300 K": [-498, -304, -136, -39], "600 K": [-609, -412, -224, -70], "900 K": [-668, -470, -275, -97]}}, "conductivity_over_relaxation_time_1e18_per_ohm_m_s": {"300 K": [0.045, 0.45, 4.2, 29], "600 K": [0.037, 0.37, 3.5, 27], "900 K": [0.03, 0.3, 2.9, 25]}, "conductivity_over_relaxation_time_by_axis_1e18_per_ohm_m_s": {"a": {"300 K": [0.057, 0.56, 5.3, 39], "600 K": [0.047, 0.47, 4.5, 36], "900 K": [0.04, 0.4, 3.9, 34]}, "c": {"300 K": [0.022, 0.21, 1.9, 11], "600 K": [0.016, 0.16, 1.4, 8.5], "900 K": [0.011, 0.11, 1.0, 6.7]}}, "fermi_level_above_the_conduction_band_bottom_eV": {"300 K": [-0.08, -0.02, 0.06, 0.21], "600 K": [-0.24, -0.12, 0.01, 0.19], "900 K": [-0.43, -0.25, -0.07, 0.15]}, "conductivity_mass_in_electron_masses": {"300 K": [0.63, 0.63, 0.67, 0.96], "600 K": [0.77, 0.77, 0.81, 1.0], "900 K": [0.94, 0.94, 0.97, 1.1]}, "seebeck_mass_in_electron_masses": {"300 K": [1.1, 1.1, 1.2, 2.3], "600 K": [1.5, 1.5, 1.6, 2.3], "900 K": [1.9, 1.9, 1.9, 2.2]}, "highest_power_factor_over_relaxation_time_1e10_W_per_m_K2_s": {"300 K": 13, "600 K": 40, "900 K": 62}, "doping_at_that_power_factor_per_cm3": {"300 K": 1e+21, "600 K": 1e+21, "900 K": 1e+21}, "seebeck_coefficient_at_that_power_factor_microvolt_per_K": {"300 K": -67, "600 K": -122, "900 K": -158}, "with_a_coefficient_of_at_least_100_microvolt_per_K": {"highest_power_factor_over_relaxation_time_1e10_W_per_m_K2_s": {"300 K": 10}, "doping_at_that_power_factor_per_cm3": {"300 K": 3e+20}, "seebeck_coefficient_at_that_power_factor_microvolt_per_K": {"300 K": -101}}, "gap_of_these_bands_eV": 2.16}, "ground_state": {"method": "r²SCAN", "program": "dft", "energy_above_hull_meV_per_atom": 0, "magnetic_order": "none"}, "notes_on_the_results": {"notes": ["The bands have a gap of 2.16 eV, against a gap of 2.16 eV without spin–orbit coupling.", "Within 0.3 eV of their bottom, the conduction bands have minima at K (2 valleys), at A (one valley, 0.09 eV higher) and at A (one valley, 0.14 eV higher). Valleys with a barrier of under 15 meV between them count as one.", "The highest power factor is sought among the dopings of 10¹⁷ to 10²¹ per cm³ that give the coefficient the carriers' own sign, and leave the Fermi level within 0.5 eV of the gap. At 300, 600 and 900 K it is still rising at one of those limits. At 300 K its coefficient is under 100 μV/K in size, so the carriers' own conduction of heat would leave a poor thermoelectric."]}, "run_times": {"this_property": ["r²SCAN+SOC single point with band energies, 3 runs (12 atoms, 4×4×4 k-mesh): from 6 s (bands at 8 k-points) to 30 s (bands at 82 k-points) on 16 vCPUs, summing to 46 s.", "BoltzTraP2, band interpolation and Boltzmann transport (12 atoms, 6 bands, 85 irreducible k-points): 4 s on 4 vCPUs (AMD EPYC).", "BoltzTraP2, band interpolation and search for valleys (12 atoms, 6 bands, 85 irreducible k-points): 3 s on 4 vCPUs (AMD EPYC).", "Together these used 13 vCPU-minutes."]}}